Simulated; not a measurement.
{"formula": "NaLa2SbO6", "space_group": "R-3", "property": "electric field gradients and quadrupole couplings", "method": {"name": "r²SCAN", "program": "dft", "known_error": "In our tests on 74 crystals, 83 quadrupole couplings of various elements lay typically 10% from the measured ones, and within 25% four times in five, though small ones can be far off."}, "notes": ["The gradients are for atoms at rest. Vzz is the tensor's principal value of largest size. A coupling is the size of eQVzz/h, for the isotope's tabulated quadrupole moment Q (Stone, IAEA, INDC(NDS)-0833, 2021).", "Spin–orbit coupling is left out, which can move the gradients at and beside Sb. In our tests it moved some heavy elements' by next to nothing, and Bi's in Bi₂Se₃ by over half.", "The remaining notes are on the crystal's structure and ground state.", "The gap in r²SCAN is typically 20 to 30% too narrow, by our tests."], "structure": {"cell": {"a": 5.875, "c": 13.801}, "sites": [["Na", "3a", 0, 0, 0], ["La", "6c", 0, 0, 0.2571], ["Sb", "3b", 0, 0, 0.5], ["O", "18f", 0.0499, 0.2967, 0.583]], "relaxed_in": "r²SCAN", "starting_structure": "a calculated one from the Alexandria database"}, "values": {"sites": {"Na": {"Vzz_1e21_V_per_m2": 0.83, "asymmetry": 0.0, "isotope": "23Na", "quadrupole_coupling_size_MHz": 2.09, "highest_NQR_line_MHz": 1.05}, "La": {"Vzz_1e21_V_per_m2": 17.9, "asymmetry": 0.0, "isotope": "139La", "quadrupole_coupling_size_MHz": 89.0, "highest_NQR_line_MHz": 19.1}, "Sb": {"Vzz_1e21_V_per_m2": -0.165, "asymmetry": 0.0, "Vzz_axis": "along c", "isotope": "121Sb", "quadrupole_coupling_size_MHz": 2.16, "highest_NQR_line_MHz": 0.649}, "O": {"Vzz_1e21_V_per_m2": 5.79, "asymmetry": 0.51, "isotope": "17O", "quadrupole_coupling_size_MHz": 3.59, "highest_NQR_line_MHz": 1.03}}}, "ground_state": {"method": "r²SCAN", "program": "dft", "energy_above_hull_meV_per_atom": 30, "magnetic_order": "none"}, "notes_on_the_results": {"notes": ["By Löwdin's projections, Sb's p orbital along the axis of Vzz holds 0.61 electrons, and the two across it 0.61 each on average. These counts move charge from anions to cations, so they compare only between sites with like neighbours, and to about 0.03 electron. In our tests an imbalance of under 0.2 electron followed the gradient poorly.", "The remaining notes are on the crystal's structure and ground state.", "The crystal lies 30 meV per atom above another structure of this formula, one from our own calculations in space group P2_1/c."]}, "run_times": {"this_property": ["r²SCAN single point with electric field gradients (10 atoms, 7×7×7 k-mesh): 15 s on 4 vCPUs (Intel Xeon).", "r²SCAN single point (10 atoms, 7×7×7 k-mesh): 16 s on 4 vCPUs (Intel Xeon).", "Together these used 2.1 vCPU-minutes."]}}